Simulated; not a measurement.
{"formula": "RbTlNpF6", "space_group": "P-31c", "property": "magnetic ordering temperature, exchange couplings and magnons", "method": {"name": "r²SCAN+U (U = 1 eV on Np) fit to collinear orders' energies, with a classical Monte Carlo", "program": "The DFT code and UppASD 6.0.2", "known_error": "Our tests had too few crystals with such spins to give its error."}, "notes": ["These values belong to the calculated collinear order, which may well not be the real one, and another order would have others.", "The couplings are from the energies of collinear orders, with the relaxed crystal held. 11 runs were made, in cells of up to 36 atoms. The k-meshes have 12 to 24 points.", "The remaining notes are on the crystal's structure and ground state.", "The ground state's moments on neptunium are the spins alone, without the orbital moments that spin–orbit coupling brings. The real moments on neptunium, and their order, may be quite different, or they may vanish.", "With spin–orbit coupling a gap in r²SCAN+U is usually too narrow, so it needn't be nearer the real one than the gap without.", "r²SCAN+U can choose the wrong magnetic order, or give one to a crystal that really has none."], "caution": "The crystal's structure or ground state is in some doubt; see the notes after the results.", "structure": {"cell": {"a": 6.939, "c": 9.08}, "sites": [["Rb", "2c", "1/3", "2/3", 0.25], ["Tl", "2b", 0, 0, 0], ["Np", "2d", "2/3", "1/3", 0.25], ["F", "12i", 0.0711, 0.3995, 0.6218]], "relaxed_in": "r²SCAN+U (U = 1 eV on Np)", "starting_structure": "a calculated one from the Alexandria database"}, "values": {"curie_temperature_K": null}, "ground_state": {"method": "r²SCAN+U", "program": "dft", "energy_above_hull_meV_per_atom": 64, "magnetic_order": "ferromagnetic", "kind_of_order_is_decided_in_this_method": false}, "notes_on_the_results": {"notes": ["Because of the f moments of Np, none of the figures below is given as a value.", "They are fitted to E = −Σ J e·e over pairs of unit vectors, so a positive J favours parallel spins. There are 4 couplings, out to 9.2 Å, which take in those of longer bonds. Of the couplings, 1 is too small to tell from none, and taken as none. The fit misses the energies by 0.00 meV per spin, where those energies span 0.01 meV per spin. The spins are Np 3.0 μB, by the orders' net moments. Spin–orbit coupling is left out, and the functional describes the f moments of Np badly, so what follows may be far from the truth.", "No coupling reaches 0.01 meV, so its spins are as good as free, and there are no values.", "The remaining notes are on the crystal's structure and ground state.", "The magnetic order is undecided, since the lowest states are too close to rank with confidence."]}, "run_times": {"this_property": ["r²SCAN+U single point, 4 runs (spin-polarised): from 79 s (18 atoms, 24 k-points) to 2.9 min (36 atoms, 12 k-points) on 4 vCPUs (Intel Xeon), summing to 7.8 min.", "r²SCAN+U single point, 7 runs (36 atoms, 12 k-points, spin-polarised): 17 to 81 s each on 16 vCPUs, summing to 5.2 min.", "Together these used 1.9 vCPU-hours."]}}